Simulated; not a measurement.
{"formula": "Sn5Se6", "space_group": "C2/m", "property": "relaxed structure and formation energy", "method": {"name": "r²SCAN+rVV10", "program": "dft", "known_error": "On compounds with a large volume per atom in our tests, it missed measured formation enthalpies by 0.06 eV per atom and volumes by 1.7% on average. Its competing phases and elements may have used any of our builds. Put on one zero, their energies agreed within 0.13 meV per atom in nine of ten, but about one magnetic run in fifty ended in another state."}, "notes": ["A learned potential took the relaxation's first steps, and DFT finished it. No distortion of lower symmetry was looked for, except any that an order of spins or orbitals brings, so the crystal may be unstable against one.", "The values with spin–orbit coupling rest on a further run, with no atom moved. All the others leave it out.", "The hull is built from a list of measured and predicted phases of these elements, in the same method. Most of those were relaxed by a learned potential and then loosely by DFT, which in a few left the potential's cell as it was.", "The states at the Fermi level are averaged over about 0.1 eV.", "A label such as Sn1 counts that element's sites, in the structure's order.", "The formation energy is relative to grey Sn and trigonal Se.", "Our list of phases has no other structure of this formula, so none was compared."], "values": {"formation_energy_eV_per_atom": -0.422, "energy_above_hull_meV_per_atom": 46, "cohesive_energy_eV_per_atom": 3.47, "band_gap_eV": 0.0, "states_at_fermi_level_per_eV_per_atom": 0.33, "unenhanced_sommerfeld_coefficient_mJ_per_K2_per_mol_of_atoms": 0.77, "density_g_per_cm3": 5.96, "volume_Å3_per_atom": 27.04, "magnetic_order": "none", "formation_energy_with_spin_orbit_eV_per_atom": -0.414, "band_gap_with_spin_orbit_eV": 0.0, "states_at_fermi_level_with_spin_orbit_per_eV_per_atom": 0.33, "dimensions_of_bonding": 3, "is_polar": false, "nearest_neighbours_Å": {"Sn–Se": 2.84}, "neighbours": {"Sn1": "6 Se at 2.93 Å [SnSe₆ octahedron]", "Sn2": "6 Se (2 at 2.86, 2 at 2.92 and 2 at 2.98 Å) [SnSe₆ octahedron]", "Sn3": "6 Se (2 at 2.84, 2 at 2.90 and 2 at 2.94 Å) [SnSe₆ octahedron]", "Se1": "5 Sn (2 at 2.84, 1 at 2.93 and 2 at 2.98 Å)", "Se2": "5 Sn at 2.86 to 2.94 Å"}, "lowest_mixture_of_other_formulas": [{"formula": "SnSe", "space_group": "Pnma", "share_of_atoms": 0.727, "formation_energy_eV_per_atom": -0.478, "structure_is_from": "the Materials Project"}, {"formula": "SnSe2", "space_group": "P-3m1", "share_of_atoms": 0.273, "formation_energy_eV_per_atom": -0.443, "structure_is_from": "the Materials Project"}], "energy_above_that_mixture_meV_per_atom": 46}, "structure": {"cell": {"a": 7.126, "b": 12.371, "c": 7.151, "beta": 109.31}, "sites": [["Sn", "2a", 0, 0, 0], ["Sn", "4g", 0, 0.3317, 0], ["Sn", "4h", 0, 0.1635, 0.5], ["Se", "4i", 0.2434, 0, 0.7406], ["Se", "8j", 0.2459, 0.1698, 0.2474]], "relaxed_in": "r²SCAN+rVV10", "before_relaxation": {"source": "a calculated one from the Alexandria database", "space_group": "C2/m", "cell": {"a": 7.241, "b": 12.52, "c": 7.267, "beta": 108.97}, "sites": [["Sn", "2a", 0, 0, 0], ["Sn", "4g", 0, 0.3314, 0], ["Sn", "4h", 0, 0.1626, 0.5], ["Se", "4i", 0.2388, 0, 0.7415], ["Se", "8j", 0.2417, 0.1704, 0.2439]]}}, "notes_on_the_results": {"notes": ["Through their 6 Se, Sn1 and Sn2 each share edges with 10 Sn, and corners with 4 Sn (Sn–Se–Sn 178 to 179°). Through its 6 Se, Sn3 shares edges with 9 Sn, and corners with 6 Sn (Sn–Se–Sn 178 to 179°).", "The relaxed crystal is itself among the listed phases, one from Alexandria.", "No moments survive from a start with parallel spins."]}, "run_times": {"relaxation_and_ground_state": ["The learned potential PET-MAD, first guess at the structure, which DFT may not use (11 atoms): 18 s on 4 vCPUs (AMD EPYC).", "r²SCAN+rVV10 single point (11 atoms, 32 k-points, spin-polarised): 13 s on 4 vCPUs (AMD EPYC).", "r²SCAN+rVV10 single point, 3 runs (11 atoms): from 6 s (5×5×5 k-mesh, light settings) to 13 s (288 k-points) on 16 vCPUs (AMD EPYC), summing to 29 s.", "r²SCAN+rVV10 relaxation (11 atoms, 135 k-points, 5 steps): 18 s on 16 vCPUs (AMD EPYC).", "r²SCAN+rVV10 single point with band energies (11 atoms, 180 k-points, bands at 241 k-points): 18 s on 16 vCPUs (AMD EPYC).", "r²SCAN+rVV10 single point with density of states (11 atoms, 4×4×4 k-mesh, 8×8×8 k-mesh for the density of states): 12 s on 16 vCPUs (AMD EPYC).", "r²SCAN+rVV10+SOC single point with density of states (11 atoms, 4×4×4 k-mesh, 8×8×8 k-mesh for the density of states): 42 s on 16 vCPUs (AMD EPYC).", "Together these used 34 vCPU-minutes."]}}